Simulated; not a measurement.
{"formula": "Mo2CoRh5", "space_group": "Amm2", "property": "magnetic moments under pressure", "method": {"name": "r²SCAN, from cells of slightly less and more volume with the shape and atoms relaxed, at 0 K", "program": "dft", "known_error": "In our tests of r²SCAN on three strongly magnetic metals, the net moment's fall with pressure was within 12% of the measured one in two of them, but three times too small in YFe₂, and in 29 crystals whose d ln m/d ln V was 1 or more, another meta-GGA found no magnetic order in half, and typically differed by a factor of two in the rest."}, "notes": ["The remaining notes are on the crystal's structure and ground state.", "r²SCAN puts the magnetic metals Cr, Fe and Co too low in energy beside many of their compounds, so one that has been made can seem unstable, most of all where that element is among its competing phases.", "r²SCAN can give a metal moments that are too large, or that the real one lacks, and can choose the wrong order."], "structure": {"cell": {"a": 4.325, "b": 5.424, "c": 9.357}, "sites": [["Mo", "2a", 0, 0, 0], ["Mo", "2b", 0.5, 0, 0.3384], ["Co", "2a", 0, 0, 0.502], ["Rh", "2b", 0.5, 0, 0.8322], ["Rh", "4d", 0, 0.2504, 0.2534], ["Rh", "4e", 0.5, 0.2473, 0.5802]], "relaxed_in": "r²SCAN", "starting_structure": "a calculated one from the Open Quantum Materials Database"}, "values": {"log_moment_slope_with_log_volume": 1.46, "hydrostatic_bulk_modulus_GPa": 277}, "ground_state": {"method": "r²SCAN", "program": "dft", "energy_above_hull_meV_per_atom": 24, "magnetic_order": "antiferromagnetic"}, "notes_on_the_results": {"notes": ["With 2% less and more volume (steps of 0.02 in ln V), and the shape and atoms relaxed, in the same magnetic order, the pressure changes by +5.80 and −5.26 GPa, which is a bulk modulus of 277 GPa. Each 1% of volume changes a by 0.31%, b by 0.35% and c by 0.34%.", "The integral of the spin density's size, which is 0.33 μB per atom, changes by −2.98% when squeezed and by +2.84% when stretched, so d ln m/d ln V is 1.46."]}, "run_times": {"this_property": ["r²SCAN relaxation in a fixed cell, 6 runs (16 atoms, 392 k-points, spin-polarised): from 47 s (3 steps) to 1.7 min (4 steps) on 16 vCPUs, summing to 7.3 min."]}}